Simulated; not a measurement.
{"formula": "Ag4CuCl7", "space_group": "Cm", "property": "Bader charges", "method": {"name": "r²SCAN+U+rVV10 (U = 3 eV on Cu), with Bader's analysis of the density", "program": "our DFT code", "known_error": "In our tests on over 100 crystals, our DFT code's and VASP's mean charges of an element differed by 0.01 e in the median, and by about 0.3 e at most, in perchlorates, where our DFT code's match a calculation with all the electrons."}, "notes": ["Sites are numbered by element in the order of the structure's list, and are given only where an element's atoms differ by 0.05 e or more.", "A Bader charge is not an oxidation state: in a salt it's usually smaller, and in an alloy it also counts how the atoms share the space.", "Our own script averages the atoms' charges, and gives any maximum of the density on a bond between two like atoms of a non-metal or metalloid to those atoms.", "Electrons between the atoms, as in an electride, count as an atom's unless the density has a maximum there.", "The remaining notes are on the crystal's structure and ground state.", "r²SCAN+U+rVV10 can choose the wrong magnetic order, or give one to a crystal that really has none."], "caution": "The crystal's structure or ground state is in some doubt; see the notes after the results.", "values": {"mean_charges_e": {"Ag": 0.71, "Cu": 0.99, "Cl": -0.55}, "charges_of_unlike_sites_e": {"Cl1": -0.59, "Cl2": -0.55, "Cl3": -0.55, "Cl4": -0.54, "Cl5": -0.51, "Cl6": -0.57, "Cl7": -0.52}, "mean_basin_volumes_Å3": {"Ag": 18.1, "Cu": 10.7, "Cl": 23.6}}, "structure": {"cell": {"a": 12.349, "b": 3.663, "c": 13.715, "beta": 126.91}, "sites": [["Ag", "2a", 0, 0, 0], ["Ag", "2a", 0.0789, 0, 0.7808], ["Ag", "2a", 0.2091, 0, 0.5961], ["Ag", "2a", 0.7763, 0, 0.347], ["Cu", "2a", 0.4034, 0, 0.196], ["Cl", "2a", 0.0691, 0, 0.2513], ["Cl", "2a", 0.3372, 0, 0.0018], ["Cl", "2a", 0.464, 0, 0.3887], ["Cl", "2a", 0.4782, 0, 0.838], ["Cl", "2a", 0.6566, 0, 0.6997], ["Cl", "2a", 0.7254, 0, 0.1374], ["Cl", "2a", 0.8195, 0, 0.5488]], "relaxed_in": "r²SCAN+U+rVV10 (U = 3 eV on Cu)", "starting_structure": "a calculated one from the Alexandria database"}, "ground_state": {"method": "r²SCAN+U+rVV10", "program": "our DFT code", "energy_above_hull_meV_per_atom": 31, "magnetic_order": "ferromagnetic", "kind_of_order_is_decided_in_this_method": false}, "notes_on_the_results": {"notes": ["The remaining notes are on the crystal's structure and ground state.", "The crystal's relaxation moved far from the starting structure.", "The crystal's strongest bonds, judged by their lengths, formed layers before its relaxation, and now form a three-dimensional network.", "The magnetic order is undecided, since the lowest states are too close to rank with confidence.", "The crystal comes out as a metal with its U, which suits insulators: a U favours moments, and an order of charges or orbitals that would open a gap can be missed."]}, "run_times": {"this_property": ["Our DFT code, r²SCAN+U+rVV10 single point with Bader charges (12 atoms, 432 k-points, spin-polarised): 2.3 min on 16 vCPUs (Intel Xeon)."]}}